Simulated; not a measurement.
{"formula": "Ba2EuPuO6", "space_group": "P2_1/c", "property": "magnetic ground state among collinear orders", "method": {"name": "r²SCAN+U (U = 1 eV on Pu)", "program": "dft", "known_error": "Our tests don't give its error for the magnetic order of a compound of Np or Pu, and it can choose the wrong order, or give one to a crystal that really has none."}, "notes": ["The moments are spins alone, and a site's is that within a sphere whose radius is about 0.4 of its atom's shortest bond.", "A label such as O1 counts that element's sites, in the structure's order.", "The values with spin–orbit coupling rest on a further run, with no atom moved and the spins started along c. All the others leave it out. A small change in an actinide's spin doesn't show that the coupling matters little.", "r²SCAN puts Eu's filled 4f levels too high, which narrows the gap of a compound of divalent Eu or closes it, and its volume can be 5% too small. It also binds trivalent Eu too weakly, by about 0.6 eV for each Eu atom beyond its usual error, in our test against measurement.", "The moments on plutonium are the spins alone, without the orbital moment, which opposes the spin and is usually as large or larger. The real moments on plutonium, and their order, may be quite different, or they may vanish.", "Beside the open 4f shell of trivalent Ce, Eu or Yb, the gap in r²SCAN+U usually opens at the 4f levels, and was 4 to 8 times too narrow in our tests on five oxides."], "caution": "Some of these results are doubtful; see the notes after them.", "structure": {"cell": {"a": 6.215, "b": 6.164, "c": 10.676, "beta": 125.39}, "sites": [["Ba", "4e", 0.2563, 0.0162, 0.7502], ["Eu", "2a", 0, 0, 0], ["Pu", "2d", 0.5, 0, 0.5], ["O", "4e", 0.1855, 0.0144, 0.2599], ["O", "4e", 0.2786, 0.7219, 0.0383], ["O", "4e", 0.3226, 0.2378, 0.0422]], "relaxed_in": "r²SCAN+U (U = 1 eV on Pu)", "starting_structure": "a guess, made by putting other elements into another crystal's structure, and relaxing or resizing it with learned potentials"}, "values": {"magnetic_order": "antiferromagnetic", "kind_of_order_is_decided_in_this_method": true, "net_moment_μB_per_formula_unit": 0.0, "site_moments_μB": {"Eu": [5.94, -5.94], "Pu": [2.78, -2.78], "O1": [0.06, -0.06, 0.01, -0.01], "O2": [0.06, -0.06]}, "with_spin_orbit": {"sizes_of_spin_moments_μB": {"Eu": 5.91, "Pu": 2.6}}, "without_it_on_the_same_k_points": {"sizes_of_spin_moments_μB": {"Eu": 5.94, "Pu": 2.78}}, "list_of_orders": [{"order": "the ground state's order (spins opposed in 2/3 of the Pu–Pu pairs at 6.16 Å, half at 6.18 Å and all at 6.21 Å)", "energy_meV_per_magnetic_atom": -3.6}, {"order": "parallel spins", "energy_meV_per_magnetic_atom": 0}, {"order": "spins opposed in 2/3 of the Pu–Pu pairs at 6.16 Å, half at 6.18 Å and none at 6.21 Å", "energy_meV_per_magnetic_atom": 0.4}, {"order": "spins opposed in 1/3 of the Pu–Pu pairs at 6.16 Å, half at 6.18 Å and all at 6.21 Å", "energy_meV_per_magnetic_atom": 0.5}, {"order": "Eu opposed to Pu", "energy_meV_per_magnetic_atom": 3.0}]}, "ground_state": {"method": "r²SCAN+U", "program": "dft", "energy_above_hull_meV_per_atom": 0}, "notes_on_the_results": {"notes": ["By their coarse meshes of k-points, the list's energies can be several meV off.", "Learned potentials relaxed some other structures of this formula and put them higher, and DFT didn't calculate them, so one may still be lower.", "Its Eu has a moment of about 6 μB, which marks it as trivalent, or nearly so. The real trivalent ion has no moment in its ground state, since its orbital moment, which is left out here, cancels its spin. r²SCAN+U also puts its one empty majority-spin 4f level at or just above the Fermi level, which closes any real gap or makes it far too narrow.", "Pu spins are opposed in 2/3 of the Pu–Pu pairs at 6.16 Å and in half at 6.18 Å. Eu spins are opposed in 2/3 of the Eu–Eu pairs at 6.16 Å and in half at 6.18 Å.", "This is the lowest state found from 19 collinear starts. The list's distances and energies, per Eu or Pu atom, are from rougher runs with fewer k-points, on the structure relaxed from parallel spins. With the full k-points, and relaxed only where that promised a gain, this state lies 3.5 meV per Eu or Pu atom below parallel spins. Relaxing this order promised next to no gain, so its structure is the one to which the parallel start relaxed. The list leaves out further states, from +0.5 up.", "The electrons with a U may settle in several states, and this is the lowest that a search found in this cell.", "The ground state's band edges weren't searched for again with spin–orbit coupling, so its gap with that may be too wide."]}}